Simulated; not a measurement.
{"formula": "DyVO4", "space_group": "I4_1/amd", "property": "relaxed structure and ground state", "method": {"name": "vdW-DF2", "program": "VASP 6.6.1", "in_general": "The crystal is relaxed with density functional theory in VASP, a plane-wave PAW code, using vdW-DF2, a nonlocal van der Waals functional, with spin. DFT starts from a learned potential's guess (PET-MAD or PET-OMat) where that lies near the starting structure, and from the starting structure too where the guess goes far. A few collinear magnetic orders are tried wherever a moment survives, and the relaxation keeps the starting symmetry unless such an order lowers it. All this is at 0 K, for perfectly ordered crystals, without zero-point energy, spin–orbit coupling or a Hubbard U. VASP gives the energies, forces and stresses, and our own optimiser moves the atoms and the cell, with the stress corrected for the finite cutoff.", "caveats": ["Holding 4f in the core can leave false steps in formation energy against La and Lu, which keep it in the valence. We haven't measured them in vdW-DF2. A frozen 4f shell overstates the lanthanides' contraction. In our r²SCAN tests against measured cells, insulators' volumes were typically 2% too large with Pr or Nd and 1 to 2% too small with Dy to Tm, against 0.5% too large with Y, La or Lu.", "Our PAW files hold the 4f electrons of Dy in the core, as those of a trivalent ion, so its 4f moments and levels are left out unless a method treats that shell by name."]}, "notes": ["Dy is calculated as trivalent, with its 4f electrons held in the core, so their moment and levels are left out.", "Holding 4f in the core can leave false steps in formation energy against La and Lu, which keep it in the valence. We haven't measured them in vdW-DF2. A frozen 4f shell overstates the lanthanides' contraction. In our r²SCAN tests against measured cells, insulators' volumes were typically 2% too large with Pr or Nd and 1 to 2% too small with Dy to Tm, against 0.5% too large with Y, La or Lu."], "values": {"volume_Å3_per_atom": 14.2, "density_g_per_cm3": 5.41, "formation_energy_eV_per_atom": -3.388, "band_gap_eV": 2.73, "least_direct_gap_eV": 2.73, "magnetic_order_without_4f_moments": "none"}, "structure": {"origin_choice": 2, "cell": {"a": 7.273, "c": 6.441}, "sites": [["Dy", "4a", 0, 0.75, 0.125], ["V", "4b", 0, 0.25, 0.375], ["O", "16h", 0, 0.0658, 0.2021]], "relaxed_in": "vdW-DF2", "starting_structure": "a measured one from the Crystallography Open Database", "before_relaxation": {"space_group": "I4_1/amd", "origin_choice": 2, "cell": {"a": 7.143, "c": 6.313}, "sites": [["Dy", "4a", 0, 0.75, 0.125], ["V", "4b", 0, 0.25, 0.375], ["O", "16h", 0, 0.065, 0.199]]}}, "measured": ["Measured at an unlisted temperature: a = 7.143 Å and c = 6.313 Å (Fuess and Kallel, Journal of Solid State Chemistry 5, 11, 1972; COD 1526060). The relaxed volume is 5.8% larger. In the measured cell, the relaxed fractional coordinates put every atom within 0.02 Å of its measured place."], "notes_on_the_results": {"notes": ["Relaxed DyVO₄: space group I4_1/amd, 12 atoms in the primitive cell, 14.20 Å³ per atom, 5.41 g/cm³", "Neighbours: Dy has 8 O (4 at 2.35 and 4 at 2.50 Å) [distorted DyO₈ triangular dodecahedron]. V has 4 O at 1.74 Å [VO₄ tetrahedron, angles 101 to 114°]. O has 1 V at 1.74 Å and 2 Dy at 2.35 and 2.50 Å. The shortest Dy–V distance is 3.22 Å, Dy–Dy 3.98 Å and V–V 3.98 Å.", "Formation energy: −3.388 eV per atom, from hcp Dy (space group P6_3/mmc), bcc V (space group Im-3m) and O₂ molecules.", "Magnetism: no moments survive from a start with parallel spins. Dy's 4f moment is left out, since its 4f electrons are held in the core.", "Band gap (vdW-DF2): 2.73 eV, direct, at Γ."]}, "run_times": {"this_calculation": ["VASP, vdW-DF2 single point, 2 runs (12 atoms): 54 s (3×3×3 k-mesh, spin-polarised, light settings) and 89 s (5×5×5 k-mesh) on 16 vCPUs (AMD EPYC).", "The learned potential PET-OMat, finite-difference Hessian to precondition DFT's relaxation (12 atoms): 9 s on 4 vCPUs (AMD EPYC).", "VASP, vdW-DF2 relaxation (12 atoms, 3×3×3 k-mesh, 4 steps): 87 s on 16 vCPUs (AMD EPYC).", "VASP, vdW-DF2 single point with band energies (12 atoms, 4×4×4 k-mesh, bands at 79 k-points): 2.6 min on 16 vCPUs (AMD EPYC).", "Together these used 1.7 vCPU-hours."]}}